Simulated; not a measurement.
{"formula": "Cu2AuSbS4", "space_group": "I-42m", "property": "lattice thermal conductivity", "of": {"temperature_K": 300}, "method": {"name": "harmonic phonons by finite displacements in r²SCAN", "program": "Our DFT code for the forces and phonopy 4.13 for the interpolation, with our own scripts for the force constants and sums", "known_error": "In our tests of r²SCAN, 11 of 136 crystals with a measured structure had an imaginary mode, and in 7 crystals whose lowest mode was at 20i to 73i cm⁻¹, VASP's lay within 9 cm⁻¹ of it."}, "notes": ["The electrons are smeared by 0.15 eV, which weakens any anomaly that comes from the Fermi surface.", "In a metal an imaginary mode can depend on the functional: in our test on a compound without moments, one of about 70i cm⁻¹ in r²SCAN was a real 75 in PBEsol.", "The k-points can move a metal's low modes far: in our tests a denser mesh raised one by half in one metal, and made a large imaginary one real in another.", "The values leave out spin–orbit coupling.", "The remaining notes are on the crystal's structure and ground state.", "r²SCAN puts Cu's and Ag's filled d levels too high, so such a compound's gap is typically 0.6 to 1.1 eV too narrow, and can close."], "structure": {"cell": {"a": 5.528, "c": 10.812}, "sites": [["Cu", "4d", 0, 0.5, 0.25], ["Au", "2a", 0, 0, 0], ["Sb", "2b", 0, 0, 0.5], ["S", "8i", 0.2449, 0.2449, 0.3613]], "relaxed_in": "r²SCAN", "starting_structure": "a calculated one from the Alexandria database"}, "values": {"conductivity_W_per_m_K": null}, "ground_state": {"method": "r²SCAN", "program": "our DFT code", "energy_above_hull_meV_per_atom": 99, "magnetic_order": "none"}, "notes_on_the_results": {"notes": ["No conductivity was calculated, since the Boltzmann equation needs every phonon to be real.", "There are imaginary modes at 4 of the 4 wavevectors that were calculated. The lowest calculated mode is 21i cm⁻¹ at Γ. It has 57% of its kinetic energy on Au, 24% on Cu and 14% on S, and moves the atoms mostly perpendicular to c. Au moves furthest. So the crystal, as calculated, would probably distort at 0 K, unless zero-point motion prevents it. Heat can make such a structure stable, which harmonic phonons can't show."]}, "run_times": {"this_property": ["Our DFT code, r²SCAN single point (8 atoms, 600 k-points): 19 s on 4 vCPUs (Intel Xeon).", "Our DFT code, r²SCAN single point, 69 runs: from 20 s (8 atoms, 600 k-points) to 5.2 min (16 atoms, 800 k-points) on 16 vCPUs (Intel Xeon), summing to 1.9 h.", "phonopy, phonon spectrum and thermal properties from given force constants (8 atoms): 2 s on 4 vCPUs (AMD EPYC).", "phonopy, phonon density of states from given force constants (8 atoms): 2 s on 4 vCPUs (AMD EPYC).", "Together these used 31 vCPU-hours."]}}